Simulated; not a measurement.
{"formula": "Co5Ga4Al", "space_group": "P4/mmm", "property": "relaxed structure and formation energy", "method": {"name": "r²SCAN", "program": "dft", "known_error": "On magnetic metals in our tests, it missed measured formation enthalpies by 0.08 eV per atom and volumes by 2% on average. Its competing phases and elements may have used one too. Put on one zero, their energies agreed within 0.13 meV per atom in nine of ten, but about one magnetic run in fifty ended in another state."}, "notes": ["A learned potential took the relaxation's first steps, and DFT finished it. No distortion of lower symmetry was looked for, except any that an order of spins or orbitals brings, so the crystal may be unstable against one.", "The hull is built from a list of measured and predicted phases of these elements, in the same method. Most of those were relaxed by a learned potential and then loosely by DFT, which in a few left the potential's cell as it was.", "In our tests the cohesive energies of 22 transition metals missed by 0.4 eV per atom on average, and a compound carries its elements' errors in proportion.", "The states at the Fermi level are averaged over about 0.1 eV.", "A label such as Co1 counts that element's sites, in the structure's order.", "The formation energy is relative to ferromagnetic fcc Co (lower in r²SCAN than its usual form), α-Ga and fcc Al.", "Our list of phases has no other structure of this formula, so none was compared.", "r²SCAN puts the magnetic metals Cr, Fe and Co too low in energy beside many of their compounds, so one that has been made can seem unstable, most of all where that element is among its competing phases. In our tests, the formation energies of CoSb, Co₂P, Zr₂Co, HfCo₂, FeGe, FeSi and Cr₃Si lay about 0.1 to 0.2 eV per atom above measured ones, but those of Pt's alloys with Cr or Fe (CrPt₃, FePt, FePt₃ and Fe₃Pt) lay about as far below.", "r²SCAN can give a metal moments that are too large, or that the real one lacks, and can choose the wrong order."], "structure": {"cell": {"a": 2.877, "c": 13.994}, "sites": [["Co", "1a", 0, 0, 0], ["Co", "2g", 0, 0, 0.2005], ["Co", "2g", 0, 0, 0.4001], ["Ga", "2h", 0.5, 0.5, 0.1003], ["Ga", "2h", 0.5, 0.5, 0.3012], ["Al", "1d", 0.5, 0.5, 0.5]], "relaxed_in": "r²SCAN", "before_relaxation": {"source": "a calculated one from the Alexandria database", "space_group": "P4/mmm", "cell": {"a": 2.883, "c": 14.308}, "sites": [["Co", "1a", 0, 0, 0], ["Co", "2g", 0, 0, 0.2007], ["Co", "2g", 0, 0, 0.4007], ["Ga", "2h", 0.5, 0.5, 0.1005], ["Ga", "2h", 0.5, 0.5, 0.3015], ["Al", "1d", 0.5, 0.5, 0.5]]}}, "values": {"formation_energy_eV_per_atom": -0.259, "energy_above_hull_meV_per_atom": 0, "cohesive_energy_eV_per_atom": 4.12, "band_gap_eV": 0.0, "states_at_fermi_level_per_eV_per_atom": 0.31, "unenhanced_sommerfeld_coefficient_mJ_per_K2_per_mol_of_atoms": 0.72, "density_g_per_cm3": 8.61, "volume_Å3_per_atom": 11.59, "magnetic_order": "antiferromagnetic", "kind_of_order_is_decided_in_this_method": true, "net_moment_μB_per_formula_unit": 0.0, "dimensions_of_bonding": 3, "is_polar": false, "nearest_neighbours_Å": {"Co–Ga": 2.46, "Co–Al": 2.47}, "neighbours": {"Co1": "8 Ga at 2.47 Å and 6 Co (2 at 2.81 and 4 at 2.88 Å)", "Co2": "8 Ga at 2.47 Å and 6 Co (1 at 2.79, 1 at 2.81 and 4 at 2.88 Å)", "Co3": "4 Ga at 2.46 Å, 4 Al at 2.47 Å and 6 Co (1 at 2.79, 1 at 2.80 and 4 at 2.88 Å)", "Ga1": "8 Co at 2.47 Å and 6 Ga (2 at 2.81 and 4 at 2.88 Å)", "Ga2": "8 Co (4 at 2.46 and 4 at 2.47 Å), 1 Al at 2.78 Å and 5 Ga (1 at 2.81 and 4 at 2.88 Å)", "Al": "8 Co at 2.47 Å, 2 Ga at 2.78 Å and 4 Al at 2.88 Å"}, "lowest_mixture_of_other_formulas": [{"formula": "Co4Ga3Al", "space_group": "P4/mmm", "share_of_atoms": 0.8, "formation_energy_eV_per_atom": -0.278, "structure_is_from": "Alexandria"}, {"formula": "CoGa", "space_group": "Pm-3m", "share_of_atoms": 0.2, "formation_energy_eV_per_atom": -0.189, "structure_is_from": "the Materials Project"}], "energy_above_that_mixture_meV_per_atom": 0}, "notes_on_the_results": {"notes": ["The relaxed crystal is itself among the listed phases, one from Alexandria."]}, "run_times": {"relaxation_and_ground_state": ["The learned potential PET-OMat, first guess at the structure, which DFT may not use (10 atoms): 8 s on 4 vCPUs (AMD EPYC).", "r²SCAN single point, 12 runs (10 atoms): from 7 s (392 k-points, light settings) to 29 s (784 k-points, spin-polarised) on 4 vCPUs (AMD EPYC), summing to 3.9 min.", "r²SCAN single point, 17 runs (20 atoms, spin-polarised): from 8 s (196 k-points, light settings) to 22 s (392 k-points) on 16 vCPUs (AMD EPYC), summing to 3.0 min.", "r²SCAN relaxation, with its SCF unconverged (10 atoms, 324 k-points, spin-polarised, 1 step): 86 s on 16 vCPUs (AMD EPYC).", "r²SCAN relaxation, 3 runs (spin-polarised): from 2.6 min (20 atoms, 243 k-points, 8 steps) to 5.8 min (20 atoms, 392 k-points, 4 steps) on 16 vCPUs (AMD EPYC), summing to 13 min.", "r²SCAN single point, 3 runs (10 atoms, spin-polarised): from 49 s (400 k-points, light settings) to 2.1 min (784 k-points) on 4 vCPUs (AMD EPYC), summing to 3.8 min.", "r²SCAN single point, 6 runs (spin-polarised): from 14 s (20 atoms, 200 k-points, light settings) to 1.8 min (20 atoms, 392 k-points) on 16 vCPUs (AMD EPYC), summing to 4.0 min.", "r²SCAN relaxation, 6 runs (spin-polarised): from 13 s (10 atoms, 784 k-points, 4 steps) to 30 s (20 atoms, 392 k-points, 4 steps) on 16 vCPUs (AMD EPYC), summing to 2.0 min.", "r²SCAN single point with band energies (20 atoms, 392 k-points, bands at 126 k-points, spin-polarised): 31 s on 16 vCPUs (AMD EPYC).", "Together these used 7.0 vCPU-hours."]}}